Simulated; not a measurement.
{"formula": "Ba2AuIn4Ge3", "space_group": "P-4m2", "property": "electric field gradients and quadrupole couplings", "method": {"name": "r²SCAN", "program": "dft", "known_error": "These runs use's own PAW data, which differ from the ground state's."}, "notes": ["The gradients are for atoms at rest. Vzz is the tensor's principal value of largest size. A coupling is the size of eQVzz/h, for the isotope's tabulated quadrupole moment Q (Stone, IAEA, INDC(NDS)-0833, 2021). A site's number counts its element's sites in the structure's order.", "Spin–orbit coupling is left out, which can move the gradients at and beside Au and In. In our tests it moved some heavy elements' by next to nothing, and Bi's in Bi₂Se₃ by over half."], "structure": {"cell": {"a": 4.971, "c": 10.908}, "sites": [["Ba", "2g", 0, 0.5, 0.2375], ["Au", "1a", 0, 0, 0], ["In", "1c", 0.5, 0.5, 0.5], ["In", "1d", 0, 0, 0.5], ["In", "2g", 0, 0.5, 0.881], ["Ge", "1b", 0.5, 0.5, 0], ["Ge", "2g", 0, 0.5, 0.629]], "relaxed_in": "r²SCAN", "starting_structure": "a calculated one from the Alexandria database"}, "values": {"sites": {"Ba": {"Vzz_1e21_V_per_m2": -2.84, "asymmetry": 0.53, "isotope": "137Ba", "quadrupole_coupling_size_MHz": 16.2, "highest_NQR_line_MHz": 8.46}, "Au": {"Vzz_1e21_V_per_m2": -15.8, "asymmetry": 0.0, "Vzz_axis": "along c", "isotope": "197Au", "quadrupole_coupling_size_MHz": 210, "highest_NQR_line_MHz": 105}, "In1": {"Vzz_1e21_V_per_m2": -5.98, "asymmetry": 0.0, "isotope": "115In", "quadrupole_coupling_size_MHz": 112, "highest_NQR_line_MHz": 18.6}, "In2": {"Vzz_1e21_V_per_m2": -5.16, "asymmetry": 0.0, "isotope": "115In", "quadrupole_coupling_size_MHz": 96.3, "highest_NQR_line_MHz": 16.1}, "In3": {"Vzz_1e21_V_per_m2": -5.9, "asymmetry": 0.15, "isotope": "115In", "quadrupole_coupling_size_MHz": 110, "highest_NQR_line_MHz": 18.3}, "Ge1": {"Vzz_1e21_V_per_m2": -11.9, "asymmetry": 0.0, "isotope": "73Ge", "quadrupole_coupling_size_MHz": 56.6, "highest_NQR_line_MHz": 9.43}, "Ge2": {"Vzz_1e21_V_per_m2": -1.08, "asymmetry": 0.32, "isotope": "73Ge", "quadrupole_coupling_size_MHz": 5.13, "highest_NQR_line_MHz": 0.848}}}, "ground_state": {"method": "r²SCAN", "program": "dft", "energy_above_hull_meV_per_atom": 73, "magnetic_order": "none"}, "notes_on_the_results": {"notes": ["By Löwdin's projections in the DFT code, Au's d orbitals hold 9.66 electrons, and dxy + dx²−y² − (dxz + dyz)/2 − dz² is 0.00, with z along the axis of Vzz. These counts move charge from anions to cations, so they compare only between sites with like neighbours, and to about 0.03 electron. A positive imbalance makes Vzz more positive, but uneven p orbitals, which aren't counted, often outweigh it.", "The gradient at Au is less sure than the known error says. Those of linear gold(I) were 11 to 38% too small, and those of square-planar gold(III) up to 1.9 mm/s off, most of all where the measured one is near zero.", "At Ba, In1, In2, In3, Ge1 and Ge2, a coarser mesh of k-points may change the gradient by up to a quarter, or by 0.04 × 10²¹ V/m² where it is small."]}, "run_times": {"this_property": ["r²SCAN single point with electric field gradients (10 atoms, 1,440 k-points): 1.9 min on 4 vCPUs (Intel Xeon).", "r²SCAN single point with electric field gradients on a coarser k-mesh as a check (10 atoms, 648 k-points): 73 s on 4 vCPUs (Intel Xeon).", "r²SCAN single point (10 atoms, 300 k-points): 43 s on 4 vCPUs (AMD EPYC).", "Together these used 15 vCPU-minutes."]}}